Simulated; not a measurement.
{"subject": "Diffusion of one Sb adatom on Fe(100)", "series": ["Adatoms on Fe(100), in which the adatom changes", "Sb adatoms on metals' bcc (100) faces, in which the substrate's metal changes"], "method": {"RPBE": "Plane-wave PAW in the DFT code, with a cutoff of 420 eV (the middle of a smooth one), 3 × 3 k-points centred on Γ, Gaussian smearing of 0.15 eV extrapolated to zero, and a dipole correction. Spin is collinear, with a free moment. Each site and saddle is converged to 0.03 eV/Å on DFT's own forces, and each saddle's DFT curvature along its path is negative or nearly zero, unless a doubt says otherwise. Forces had an SCF tolerance of 1e-6 eV an atom, which is looser than the default. Each energy had the default, and the program's search for lower electronic states. In a magnetic slab that search keeps the order of the slab's moments.", "r²SCAN+rVV10": "Converged in the same way at its own lattice constant (-0.2%), with a cutoff of 510 eV. Its points began at RPBE's, and it had no search of its own for other sites or paths.", "search": "The learned potential PET-OMat-S v1.0.0, corrected to this case's 21 RPBE points, proposed the structures. From 5 unlike places it found 1 site and traced 1 path between sites, and 2 exchanges with one surface atom, of which DFT followed the lowest if it came within about 0.6 eV of the hops. Every energy here is DFT's, but which sites a saddle joins, and the stability of each point in other directions, rest on that corrected potential.", "left_out": "The energies have no zero-point or thermal part, and no spin–orbit coupling. The cell is neutral, and the surface has no defects but those named."}, "known_errors": ["Against 87 measured barriers on flat faces, mostly of metals, r²SCAN+rVV10's median error is 26% (0.08 eV), more often too high than too low, which misses our mark of 20%. Between cases that share an adatom or a substrate and differ by over 0.1 eV, it has the right order in 169 of 186 pairs, with a mean error of 47% of the mean difference. The measurements have errors too, and those of different laboratories sometimes differ severalfold. On the 67 that all three have, the median errors are 25% in r²SCAN+rVV10, 26% in PBEsol and 19% in RPBE.", "Against 26 measured adsorption energies of metal atoms, nearly all on metals, r²SCAN+rVV10's median error is 26% (0.53 eV; always guessing the measured median gives 15%), and it binds too strongly in 21. That misses our mark of 10%.", "A harder search from other starts, begun on another potential, was made for 24 random cases of this sort. It changed none of 31 barriers by over 0.03 eV, and 2 more had a value in only one of the searches. Rearranged structures are only met by chance, and it met one over 0.1 eV below the usual search's lowest in 1 of those cases. In one its lowest site was 1.6 eV (20%) higher.", "In 15 random cases on flat metals, two more layers with a finer k-mesh and more vacuum changed barriers by a mean of 0.01 eV (2% of their mean size) and at most 0.03 eV, and adsorption energies by a mean of 0.04 eV (1% or less of their mean size) and at most 0.14 eV. In 1 case the larger cell gave no barrier. In one more the two cells' lowest sites were unlike structures, 2.8 eV apart.", "In 11 random cases on flat metals, a wider cell changed barriers by a mean of 0.01 eV (3% of their mean size) and at most 0.07 eV, and adsorption energies by a mean of 0.04 eV (1% of their mean size) and at most 0.11 eV. In one more the two cells' lowest sites were unlike structures, 1.1 eV apart."], "meanings": "An adsorption energy is from the clean slab and the free atom, and is negative where the atom binds. A barrier for hopping is the highest saddle on the lowest route that was found from the adatom's lowest site to a copy of it, less that site's energy. A structure counts as rearranged, and not as a site, if an atom of the slab has left its place, or if the adatom lies over 2 Å below where it would touch the slab from above (by covalent radii). In an exchange the adatom takes a surface atom's place, and that atom becomes the adatom. Its barrier also counts from the lowest site.", "energies_eV": {"barrier for hopping, in the easiest direction": {"RPBE": 0.891, "r²SCAN+rVV10": 1.241}, "barrier for exchange with a surface atom": {"RPBE": 1.066, "r²SCAN+rVV10": 1.422}, "adsorption energy": {"RPBE": -3.823, "r²SCAN+rVV10": -4.615}}, "rates_per_second": {"about": "At 25, 100, 250 and 400 °C, for crossing one copy of that saddle from the site that its barrier counts from, by transition-state theory with no tunnelling or recrossing. Every method takes RPBE's prefactors, which treat the adatom alone, on a held slab, as a quantum harmonic oscillator. The prefactors haven't been checked against measurements, and an error of 0.1 eV in a barrier changes a rate 49-fold at 25 °C and 5.6-fold at 400 °C.", "hopping, in the easiest direction": {"prefactor": "3.5e12, 3.5e12, 3.4e12, 3.4e12 (from vibrations of 3.0, 3.0 and 3.7 THz at the site, and 2.3 and 4.2 THz across the saddle)", "RPBE": "3.0e-3, 3.2e0, 9.0e3, 7.4e5", "r²SCAN+rVV10": "3.7e-9, 6.0e-5, 3.8e0, 1.8e3"}, "exchange with a surface atom": {"prefactor": "3.5e12, 3.5e12, 3.4e12, 3.4e12 (assumed to be that for hopping in the easiest direction, so these rates may be tenfold off or more)", "RPBE": "3.3e-6, 1.4e-2, 1.9e2, 3.6e4", "r²SCAN+rVV10": "3.2e-12, 2.2e-7, 6.9e-2, 7.8e1"}}, "routes_in_RPBE": {"barrier for hopping, in the easiest direction": "Routes of this height span the whole plane. On the corrected potential one of them has 1 move, of 2.9 Å, and advances by (-2.9, 0.0) Å.", "barrier for exchange with a surface atom": "On the corrected potential the Fe atom that is pushed out ends 4.3 Å from where the adatom was."}, "sites_and_saddles_in_RPBE": {"lowest site": {"place": "a fourfold hollow", "nearest_neighbours_A": "4 Fe at 2.67, 1 Fe at 2.96", "height_over_the_clean_slab's_outermost_atom_A": 1.6, "most_displaced_atom_of_the_slab": "Fe, by 0.14 Å", "adatom's_Bader_charge_e": -0.41, "adatom's_Hirshfeld_moment_muB_along_the_top_layer's": -0.01, "change_in_the_work_function_eV": 0.25, "atoms_around_the_adatom_A": "Sb 0.00 0.00 0.00; Fe 1.52 1.53 -1.57; Fe 1.52 -1.53 -1.57; Fe -1.53 -1.53 -1.57; Fe -1.53 1.53 -1.57; Fe 0.00 0.00 -2.96; Fe 0.00 2.87 -3.01; Fe -2.87 0.00 -3.01; Fe 2.87 0.00 -3.01; Fe 0.00 -2.87 -3.01"}, "saddle of the hop": {"energy_over_the_lowest_site_eV": 0.891, "place": "a bridge", "nearest_neighbours_A": "2 Fe at 2.54", "height_over_the_clean_slab's_outermost_atom_A": 2.16, "most_displaced_atom_of_the_slab": "Fe, by 0.19 Å", "adatom's_Bader_charge_e": -0.29, "adatom's_Hirshfeld_moment_muB_along_the_top_layer's": -0.22, "change_in_the_work_function_eV": 0.29, "adatom's_rough_share_of_the_motion_along_the_path": 0.93, "atoms_around_the_adatom_A": "Sb 0.00 0.00 0.00; Fe 1.42 0.00 -2.11; Fe -1.42 0.00 -2.11; Fe 1.40 2.68 -2.12; Fe -1.40 2.68 -2.12; Fe -1.40 -2.68 -2.12; Fe 1.40 -2.68 -2.12; Fe 0.00 1.40 -3.65; Fe 0.00 -1.40 -3.65"}, "saddle of the exchange": {"energy_over_the_lowest_site_eV": 1.066, "nearest_neighbours_A": "1 Fe at 2.61, 1 Fe at 2.63, 1 Fe at 2.70, 1 Fe at 2.71, 1 Fe at 2.99, 1 Fe at 3.00", "height_over_the_clean_slab's_outermost_atom_A": 0.81, "most_displaced_atom_of_the_slab": "Fe, by 2.21 Å, with its neighbours 2 Fe at 2.39, 1 Fe at 2.43, 1 Fe at 2.55, 1 Sb at 2.61 Å", "adatom's_Bader_charge_e": -0.29, "adatom's_Hirshfeld_moment_muB_along_the_top_layer's": -0.03, "change_in_the_work_function_eV": 0.09, "adatom's_rough_share_of_the_motion_along_the_path": 0.54, "atoms_around_the_adatom_A": "Sb 0.00 0.00 0.00; Fe -1.82 -1.84 0.33; Fe 0.95 0.95 -2.27; Fe -0.52 2.52 -0.83; Fe 2.52 -0.53 -0.83; Fe -1.88 0.89 -2.15; Fe 0.90 -1.89 -2.15; Fe 2.34 2.33 -0.84; Fe -1.91 -1.91 -2.21; Fe -3.50 -0.54 -0.78; Fe -0.53 -3.51 -0.78; Fe -0.49 -0.50 -3.73; Fe -3.36 2.35 -0.84; Fe 2.36 -3.36 -0.84"}, "end of the exchange": {"nearest_neighbours_A": "1 Fe at 2.61, 1 Fe at 2.68, 2 Fe at 2.77, 1 Fe at 2.84, 2 Fe at 2.87, 2 Fe at 3.04", "height_over_the_clean_slab's_outermost_atom_A": 0.47, "most_displaced_atom_of_the_slab": "Fe, by 2.69 Å, with its neighbours 1 Fe at 2.33, 2 Fe at 2.43, 1 Sb at 2.61 Å", "place": "in the place of the atom that it pushed out", "adatom's_Bader_charge_e": -0.27, "adatom's_Hirshfeld_moment_muB_along_the_top_layer's": 0.0, "change_in_the_work_function_eV": -0.02, "atoms_around_the_adatom_A": "Sb 0.00 0.00 0.00; Fe -1.71 -1.71 0.97; Fe 1.35 1.34 -1.89; Fe -1.54 1.33 -1.87; Fe 1.33 -1.54 -1.87; Fe -1.52 -1.52 -1.86; Fe -0.12 2.82 -0.50; Fe 2.82 -0.12 -0.50; Fe -3.01 -0.18 -0.41; Fe -0.18 -3.01 -0.41; Fe -0.10 -0.10 -3.36; Fe 2.79 2.79 -0.51; Fe -2.97 2.77 -0.50; Fe 2.77 -2.97 -0.50"}}, "clean_surface": {"work_function_eV": {"RPBE": 3.71, "r²SCAN+rVV10": 3.82}, "top_layer's_d_band_centre_from_the_Fermi_level_eV": {"RPBE": {"Fe": -1.15}}, "largest_Hirshfeld_moment_of_an_atom_muB": {"RPBE": 3.12, "r²SCAN+rVV10": 3.29}}, "free_atom": {"moment_muB": {"RPBE": 3.0, "r²SCAN+rVV10": 3.0}}, "run_times": ["r²SCAN+rVV10 relaxation of a bulk metal in the DFT code (1 atoms): 10 s on 8 vCPUs (AMD EPYC).", "r²SCAN+rVV10 relaxation of a clean slab (96 atoms): 678 s on 16 vCPUs (AMD EPYC).", "RPBE relaxation of a bulk metal in the DFT code (1 atoms): 7 s on 8 vCPUs (AMD EPYC).", "RPBE relaxation of a clean slab, 2 runs (96 atoms): 72 to 321 s each on 16 vCPUs (AMD EPYC).", "search for sites and paths on the learned potential PET-OMat-S v1.0.0 (97 atoms): 106 s on 8 vCPUs (AMD EPYC).", "RPBE single points that steer the search in the DFT code, 4 runs (97 atoms): 15 to 20 s each on one H100.", "search for sites and paths on the learned potential PET-OMat-S v1.0.0, corrected to the DFT points so far, 2 runs (97 atoms): 189 to 219 s each on 8 vCPUs (AMD EPYC).", "RPBE points that settle a minimum, and its search for lower states, in the DFT code, 2 runs (97 atoms): 31 to 37 s each on one H100.", "RPBE points that settle a saddle, and its search for lower states, in the DFT code, 2 runs (97 atoms): 44 to 69 s each on one H100.", "RPBE single point of a clean slab, with the search for lower states, in the DFT code (96 atoms): 370 s on 16 vCPUs (AMD EPYC).", "RPBE states of a free atom in the DFT code (1 atoms): 14 s on 8 vCPUs (AMD EPYC).", "RPBE single points for the adatom's vibrations in the DFT code, 2 runs (97 atoms): 33 to 37 s each on one H100.", "r²SCAN+rVV10 single point of a clean slab, with the search for lower states, in the DFT code (96 atoms): 722 s on 16 vCPUs (AMD EPYC).", "r²SCAN+rVV10 states of a free atom in the DFT code (1 atoms): 122 s on 8 vCPUs (AMD EPYC).", "r²SCAN+rVV10 points that settle a minimum, and its search for lower states, in the DFT code (97 atoms): 60 s on one H100.", "r²SCAN+rVV10 points that settle a saddle, and its search for lower states, in the DFT code, 2 runs (97 atoms): 70 to 113 s each on one H100."]}